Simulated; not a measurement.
{"formula": "ScCoB", "space_group": "Pnma", "property": "optical response and colour of a metal", "method": {"name": "r²SCAN", "program": "dft", "known_error": "In our tests on 21 metals, its reflectance near 633 nm missed the measured one by 4 percentage points in the median, but by 19 to 28 in copper, TiN and AuAl₂, and in an earlier test by 38 in VN."}, "notes": ["The spectrum is that of independent particles, without local fields or spin–orbit coupling. The free electrons' damping isn't calculated, but taken as 0.1 eV. The transitions between bands are smeared by 0.1 eV, and their lifetimes, which would smooth peaks and dips, are left out.", "A reflectance is a flat surface's at normal incidence, and the colour is that of its mirror reflection in daylight. They and ε are means over polarisations. The film is free-standing and has that mean ε, and the sunlight is AM1.5G. The sphere is far smaller than the wavelength, and a value for a range is a mean over photon energy.", "The lowest plasmon is taken as the first energy at which ε₁ rises through zero with an ε₂ under 2, or under 5 if that zero is sharp. The strongest peak of energy loss can lie far higher. Over 8 eV ε₁ often grazes zero, so the plasmon can be many eV wide, and another zero could have counted. Its energy hasn't been tested against measurement.", "The remaining notes are on the crystal's structure and ground state.", "r²SCAN puts the magnetic metals Cr, Fe and Co too low in energy beside many of their compounds, so one that has been made can seem unstable, most of all where that element is among its competing phases."], "values": {"unscreened_plasma_energy_of_free_electrons_eV": 3.45, "least_unscreened_plasma_energy_over_polarisations_eV": 1.15, "polarisation_of_plasmon_and_onset": "along b", "lowest_plasmon_eV": 8.58, "interband_onset_eV": null, "reflectance_percent": {"450 nm": 52, "550 nm": 51, "633 nm": 54, "650 nm": 54}, "permittivity_at_633_nm": {"ε1": 0.43, "ε2": 23}, "interband_ε2": {"0.5 eV": 34, "0.75 eV": 24, "1 eV": 21, "1.25 eV": 29, "1.5 eV": 30, "2 eV": 22, "3 eV": 12, "5 eV": 8.1}, "colour_CIELAB": {"L*": 77, "a*": 2, "b*": 1, "C*": 2}, "sunlight_absorbed_by_an_opaque_piece_percent": 45, "daylight_through_a_10_nm_film_percent": 24, "width_of_hyperbolic_range_eV": 0.11, "absorption_of_a_small_sphere_in_water_um2_per_um3": {"400 to 700 nm": 15, "700 to 1350 nm": 4.6}, "mean_interband_ε2_from_800_to_2500_nm": 27}, "structure": {"cell": {"a": 6.017, "b": 3.353, "c": 7.105}, "sites": [["Sc", "4c", 0.0264, 0.25, 0.1852], ["Co", "4c", 0.1473, 0.25, 0.5484], ["B", "4c", 0.2996, 0.25, 0.9068]], "relaxed_in": "r²SCAN", "starting_structure": "a calculated one from the Open Quantum Materials Database"}, "ground_state": {"method": "r²SCAN", "program": "dft", "energy_above_hull_meV_per_atom": 128, "magnetic_order": "none"}, "notes_on_the_results": {"notes": ["The free electrons' plasma energy is 3.45 eV (1.1 along a, 4.4 along b and 3.9 along c). The plasmon is given for light polarised along b, where the crystal conducts best. That polarisation's ε₁ first rises through zero at 0.85 eV, but with an ε₂ of 23 that is too damped to count as a plasmon. The lowest zero that is sharp, or has little loss, is the plasmon at 8.58 eV. By axis, the lowest plasmons are: none under 8 eV (a zero at 0.14 eV is too damped) along a, none under 8 eV (a zero at 0.85 eV is too damped) along b and 7.93 eV (a zero at 1.12 eV is too damped) along c.", "Up to 8 eV, the mean ε₂ of the transitions between bands has local peaks of 34 at 0.5 eV and 31 at 1.4 eV. For light polarised along b, the ε₂ of the transitions between bands is already over 1 at 0.3 eV, the lowest energy that is looked at, so no onset is given. A clear window, in which it stays under 1 just above the plasmon, is looked for only where the plasmon lies under 5 eV.", "At 633 nm, by axis, ε is −0.85 + 28i along a, −1.6 + 27i along b and 3.8 + 14i along c. Depending on the polarisation, it reflects 59% along a, 60% along b and 44% along c, a contrast of 15 points by the unrounded values.", "The absorption of a small sphere of it in water has no strong, clear peak between 0.5 and 5 eV, but rises to 57 μm² per μm³ by 5 eV. The sphere's plasmon needs ε₁ near −3.5 and a small ε₂.", "From 0.3 eV, the lowest energy that is looked at, to 0.41 eV the crystal is hyperbolic: ε₁ is negative for one polarisation and positive for another, and in both larger in size than ε₂. The loss matters least at 0.30 eV, where ε is 32 + 14i along a, −140 + 98i along b and −105 + 92i along c. Its upper end is set by the negative ε₁, and just beyond it ε is −58 + 60i along b."]}, "run_times": {"this_property": ["r²SCAN single point with independent-particle optics (12 atoms, 420 k-points, 210-point k-mesh for the optics, 151 bands, k·p interpolation between the k-points): 2.6 min on 4 vCPUs (Intel Xeon)."]}}